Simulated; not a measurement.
{"formula": "CsNa(ClO3)2", "space_group": "C2/c", "property": "relaxed structure and formation energy", "method": {"name": "r²SCAN", "program": "dft", "known_error": "On oxides and halides in our tests, it missed measured formation enthalpies by 0.07 eV per atom and volumes by 1% on average. Its competing phases and elements may have used any of our builds. Put on one zero, their energies agreed within 0.13 meV per atom in nine of ten, but about one magnetic run in fifty ended in another state."}, "notes": ["A learned potential took the relaxation's first steps, and DFT finished it. No distortion of lower symmetry was looked for, except any that an order of spins or orbitals brings, so the crystal may be unstable against one.", "The hull is built from a list of measured and predicted phases of these elements, in the same method. Most of those were relaxed by a learned potential and then loosely by DFT, which in a few left the potential's cell as it was.", "A label such as O1 counts that element's sites, in the structure's order.", "The formation energy is relative to bcc Cs, bcc Na, Cl₂ molecules and O₂ molecules.", "Our list of phases has no other structure of this formula, so none was compared.", "The gap in r²SCAN is typically 20 to 30% too narrow, by our tests."], "structure": {"cell": {"a": 8.851, "b": 12.798, "c": 7.123, "beta": 109.47}, "sites": [["Cs", "4e", 0, 0.1613, 0.25], ["Na", "4e", 0, 0.526, 0.25], ["Cl", "8f", 0.2342, 0.1115, 0.8243], ["O", "8f", 0.0891, 0.3881, 0.0601], ["O", "8f", 0.1959, 0.2105, 0.7122], ["O", "8f", 0.2122, 0.0249, 0.6759]], "relaxed_in": "r²SCAN", "before_relaxation": {"source": "a calculated one from the Alexandria database", "space_group": "C2/c", "cell": {"a": 9.279, "b": 12.896, "c": 7.39, "beta": 110.63}, "sites": [["Cs", "4e", 0, 0.1664, 0.25], ["Na", "4e", 0, 0.5301, 0.25], ["Cl", "8f", 0.2415, 0.1064, 0.8226], ["O", "8f", 0.0866, 0.3895, 0.0632], ["O", "8f", 0.1999, 0.2023, 0.7026], ["O", "8f", 0.219, 0.0147, 0.6877]]}}, "values": {"formation_energy_eV_per_atom": -0.751, "energy_above_hull_meV_per_atom": 135, "cohesive_energy_eV_per_atom": 2.89, "band_gap_eV": 5.81, "gap_is_direct": true, "least_direct_gap_eV": 5.81, "density_g_per_cm3": 2.82, "volume_Å3_per_atom": 19.02, "magnetic_order": "none", "dimensions_of_bonding": 3, "is_polar": false, "nearest_neighbours_Å": {"Cl–O": 1.47, "Na–O": 2.36, "Cs–O": 3.09}, "neighbours": {"Cs": "10 O at 3.09 to 3.46 Å", "Na": "6 O (2 at 2.36 and 4 at 2.51 Å)", "Cl": "3 O (1 at 1.47 and 2 at 1.50 Å)", "O1": "1 Cl at 1.50 Å, 2 Na at 2.36 and 2.51 Å and 1 Cs at 3.40 Å", "O2": "1 Cl at 1.47 Å and 2 Cs at 3.09 and 3.23 Å", "O3": "1 Cl at 1.50 Å, 1 Na at 2.51 Å and 2 Cs at 3.18 and 3.46 Å"}, "shortest_distances_of_other_pairs_Å": {"Na–Na": 3.62}, "lowest_mixture_of_other_formulas": [{"formula": "O2", "space_group": "C2/m", "share_of_atoms": 0.6, "formation_energy_eV_per_atom": -0.028, "structure_is_from": "the Materials Project"}, {"formula": "CsCl", "space_group": "Pm-3m", "share_of_atoms": 0.2, "formation_energy_eV_per_atom": -2.248, "structure_is_from": "the Materials Project"}, {"formula": "NaCl", "space_group": "Fm-3m", "share_of_atoms": 0.2, "formation_energy_eV_per_atom": -2.098, "structure_is_from": "the Materials Project"}], "energy_above_that_mixture_meV_per_atom": 135}, "notes_on_the_results": {"notes": ["Through its 6 O, Na shares edges with 2 Na and 2 Cl, and corners with 2 Cl. Through its 3 O, Cl shares an edge with 1 Na, and a corner with 1 Na. That count leaves out Cs.", "No moments survive from a start with parallel spins.", "The band gap is direct, at Γ."]}, "run_times": {"relaxation_and_ground_state": ["The learned potential PET-MAD, first guess at the structure, which DFT may not use (20 atoms): 19 s on 4 vCPUs (AMD EPYC).", "r²SCAN single point (20 atoms, 24 k-points, spin-polarised): 24 s on 4 vCPUs (Intel Xeon).", "r²SCAN single point (20 atoms, 96 k-points): 8 s on 16 vCPUs (Intel Xeon).", "r²SCAN relaxation (20 atoms, 24 k-points, 9 steps): 16 s on 16 vCPUs (Intel Xeon).", "r²SCAN single point with band energies (20 atoms, 24 k-points, bands at 76 k-points): 14 s on 16 vCPUs (Intel Xeon).", "r²SCAN single point with band energies (20 atoms, 24 k-points, bands at 5 k-points): 26 s on 4 vCPUs (Intel Xeon).", "Together these used 15 vCPU-minutes."]}}